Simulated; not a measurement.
{"formula": "NiPt2F8", "space_group": "C2/m", "property": "Bader charges", "method": {"name": "r²SCAN+U (U = 2.4 eV on Ni), with Bader's analysis of the density", "program": "our DFT code", "known_error": "In our tests on over 100 crystals, our DFT code's and VASP's mean charges of an element differed by 0.01 e in the median, and by about 0.3 e at most, in perchlorates, where our DFT code's match a calculation with all the electrons."}, "notes": ["Sites are numbered by element in the order of the structure's list, and are given only where an element's atoms differ by 0.05 e or more.", "A Bader charge is not an oxidation state: in a salt it's usually smaller, and in an alloy it also counts how the atoms share the space.", "Our own script averages the atoms' charges, and gives any maximum of the density on a bond between two like atoms of a non-metal or metalloid to those atoms.", "The values leave out spin–orbit coupling.", "The remaining notes are on the crystal's structure and ground state.", "The magnetic orders were compared without spin–orbit coupling, which is strong on Pt, and can change which is lowest.", "r²SCAN+U can choose the wrong magnetic order, or give one to a crystal that really has none."], "caution": "The crystal's structure or ground state is in some doubt; see the notes after the results.", "values": {"mean_charges_e": {"Ni": 1.55, "Pt": 1.66, "F": -0.61}, "charges_of_unlike_sites_e": {"F1": -0.62, "F2": -0.57, "F3": -0.63}, "mean_basin_volumes_Å3": {"Ni": 8.7, "Pt": 14.7, "F": 12.6}}, "structure": {"cell": {"a": 8.979, "b": 6.615, "c": 4.713, "beta": 95.99}, "sites": [["Ni", "2a", 0, 0, 0], ["Pt", "4i", 0.374, 0, 0.7487], ["F", "4i", 0.1567, 0, 0.7387], ["F", "4i", 0.4033, 0, 0.2537], ["F", "8j", 0.1234, 0.2036, 0.242]], "relaxed_in": "r²SCAN+U (U = 2.4 eV on Ni)", "starting_structure": "a calculated one from the Alexandria database"}, "ground_state": {"method": "r²SCAN+U", "program": "our DFT code", "energy_above_hull_meV_per_atom": 111, "magnetic_order": "antiferromagnetic"}, "notes_on_the_results": {"notes": ["The remaining notes are on the crystal's structure and ground state.", "Started from a learned potential's guess instead, DFT relaxes the crystal into another form, with space group C2/m and 13.61 Å³ per atom, which is 103 meV per atom lower, and which the energy above the hull doesn't count.", "In its magnetic order, a distortion strains the crystal by up to 0.3%, which is averaged out in the structure that is given.", "The crystal has moments on Pt, which has no U, and in our tests on such compounds the gap in r²SCAN+U was typically a third of HSE06's."]}, "run_times": {"this_property": ["Our DFT code, r²SCAN+U single point with Bader charges (22 atoms, 168 k-points, spin-polarised): 49 s on 16 vCPUs (AMD EPYC)."]}}